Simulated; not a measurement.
{"formula": "NiCr3(PO4)6", "space_group": "P1", "property": "relaxed structure and formation energy", "method": {"name": "r²SCAN+U (U = 2.4 eV on Ni and 1 eV on Cr)", "program": "dft", "known_error": "On oxides and halides with a U in our tests, it missed measured formation enthalpies by 0.03 eV per atom and volumes by 1% on average. Its competing phases and elements may have used any of our builds. Put on one zero, their energies agreed within 0.13 meV per atom in nine of ten, but about one magnetic run in fifty ended in another state."}, "notes": ["A learned potential took the relaxation's first steps, and DFT finished it. No distortion of lower symmetry was looked for, except any that an order of spins or orbitals brings, so the crystal may be unstable against one.", "The hull is built from a list of measured and predicted phases of these elements, in the same method. Most of those were relaxed by a learned potential and then loosely by DFT, which in a few left the potential's cell as it was.", "The energies of the metals with a U, and of O₂, F₂ and Cl₂, each have a shift that is fitted to measured formation enthalpies.", "A label such as Cr1 counts that element's sites, in the structure's order.", "The formation energy is relative to Ni's fitted energy, Cr's fitted energy, black P (measured enthalpies usually start from red P or else from white P, which lies higher) and O₂'s fitted energy.", "r²SCAN+U can choose the wrong magnetic order, or give one to a crystal that really has none.", "With a U, an order of the d orbitals can distort a crystal far more than it really does."], "caution": "Some of these results are doubtful; see the notes after them.", "structure": {"cell": {"a": 8.146, "b": 8.156, "c": 8.529, "alpha": 61.63, "beta": 61.58, "gamma": 60.09}, "sites": [["Ni", "1a", 0, 0, 0], ["Cr", "1a", 0.2194, 0.2121, 0.3529], ["Cr", "1a", 0.4905, 0.494, 0.5196], ["Cr", "1a", 0.7118, 0.7061, 0.874], ["P", "1a", 0.1051, 0.8209, 0.6929], ["P", "1a", 0.3216, 0.6056, 0.1839], ["P", "1a", 0.382, 0.1021, 0.6925], ["P", "1a", 0.6077, 0.8856, 0.1866], ["P", "1a", 0.8233, 0.3785, 0.6916], ["P", "1a", 0.8872, 0.3214, 0.1851], ["O", "1a", 0.0927, 0.2423, 0.2111], ["O", "1a", 0.1348, 0.8279, 0.8531], ["O", "1a", 0.1643, 0.9751, 0.5067], ["O", "1a", 0.1754, 0.8172, 0.1534], ["O", "1a", 0.1801, 0.1401, 0.8464], ["O", "1a", 0.2471, 0.4574, 0.2015], ["O", "1a", 0.2515, 0.6138, 0.6732], ["O", "1a", 0.3521, 0.1598, 0.5041], ["O", "1a", 0.3548, 0.5401, 0.3715], ["O", "1a", 0.4597, 0.0951, 0.1979], ["O", "1a", 0.4625, 0.2477, 0.6721], ["O", "1a", 0.5273, 0.5762, 0.032], ["O", "1a", 0.5326, 0.8922, 0.7279], ["O", "1a", 0.5398, 0.733, 0.3732], ["O", "1a", 0.5844, 0.8659, 0.0282], ["O", "1a", 0.6173, 0.4576, 0.6722], ["O", "1a", 0.7296, 0.3592, 0.369], ["O", "1a", 0.8166, 0.856, 0.1611], ["O", "1a", 0.8269, 0.1823, 0.853], ["O", "1a", 0.8398, 0.532, 0.7331], ["O", "1a", 0.8593, 0.1666, 0.1596], ["O", "1a", 0.8813, 0.5173, 0.0259], ["O", "1a", 0.8951, 0.8394, 0.7269], ["O", "1a", 0.9823, 0.3536, 0.5059]], "relaxed_in": "r²SCAN+U (U = 2.4 eV on Ni and 1 eV on Cr)", "before_relaxation": {"source": "a calculated one from the Alexandria database", "space_group": "R3", "cell": {"a": 8.436, "c": 21.843}, "sites": [["Ni", "3a", 0, 0, 0], ["Cr", "3a", 0, 0, 0.216], ["Cr", "3a", 0, 0, 0.4961], ["Cr", "3a", 0, 0, 0.7127], ["P", "9b", 0.0005, 0.2841, 0.1058], ["P", "9b", 0.0535, 0.6707, 0.273], ["O", "9b", 0.0188, 0.194, 0.4452], ["O", "9b", 0.0714, 0.2215, 0.0517], ["O", "9b", 0.0767, 0.2176, 0.7613], ["O", "9b", 0.1479, 0.4734, 0.8326], ["O", "9b", 0.149, 0.6731, 0.2123], ["O", "9b", 0.1555, 0.6744, 0.935], ["O", "9b", 0.1892, 0.747, 0.6137], ["O", "9b", 0.1907, 0.7339, 0.3266]]}}, "values": {"formation_energy_eV_per_atom": -2.019, "energy_above_hull_meV_per_atom": 123, "band_gap_eV": 0.0, "states_at_fermi_level_per_eV_per_atom": 0.19, "unenhanced_sommerfeld_coefficient_mJ_per_K2_per_mol_of_atoms": 0.46, "density_g_per_cm3": 3.17, "volume_Å3_per_atom": 12.07, "magnetic_order": "ferromagnetic", "kind_of_order_is_decided_in_this_method": true, "net_moment_μB_per_formula_unit": 4.0, "dimensions_of_bonding": 3, "is_polar": true, "nearest_neighbours_Å": {"P–O": 1.51, "Cr–O": 1.8, "Ni–O": 1.89}, "neighbours": {"Ni": "6 O at 1.89 to 1.94 Å [NiO₆ octahedron]", "Cr1 and Cr2": "6 O at 1.80 to 1.89 Å [CrO₆ octahedron, angles 86 to 95°]", "Cr3": "6 O at 1.87 to 1.93 Å [CrO₆ octahedron, angles 88 to 94°]", "P1, P2, P3, P4, P5 and P6": "4 O at 1.51 to 1.55 Å", "O1, O3, O6, O7, O8, O9, O10, O11, O12, O13, O14, O15, O16, O17, O20, O22, O23 and O24": "1 P at 1.51 to 1.55 Å and 1 Cr at 1.80 to 1.93 Å (P–O–Cr 136 to 156°)", "O2, O4, O5, O18, O19 and O21": "1 P at 1.51 to 1.53 Å and 1 Ni at 1.89 to 1.94 Å (P–O–Ni 134 to 138°)"}, "lowest_mixture_of_other_formulas": [{"formula": "Cr2P4O13", "space_group": "P2_1/c", "share_of_atoms": 0.559, "formation_energy_eV_per_atom": -2.445, "structure_is_from": "the Materials Project"}, {"formula": "CrPO4", "space_group": "Imma", "share_of_atoms": 0.176, "formation_energy_eV_per_atom": -2.47, "structure_is_from": "the Materials Project"}, {"formula": "Ni2P2O7", "space_group": "P2_1/c", "share_of_atoms": 0.162, "formation_energy_eV_per_atom": -2.1, "structure_is_from": "the Materials Project"}, {"formula": "O2", "share_of_atoms": 0.103}], "energy_above_that_mixture_meV_per_atom": 123}, "notes_on_the_results": {"notes": ["The states at the Fermi level are averaged over about 0.1 eV. Its bands overlap so little that this average may be what gives it most of them, so they and the Sommerfeld coefficient are only rough.", "The crystal's relaxation began in space group R3 with 34 atoms in the primitive cell, and didn't keep that symmetry.", "Through its 6 O, Ni shares corners with 6 P. Through its 6 O, each Cr shares corners with 6 P. Through its 4 O, each P shares corners with 1 Ni and 3 Cr.", "No other structure of this formula was found to lie lower.", "The starting structure's symmetry leaves electrons in a partly filled degenerate level, so strains that split it were tried too, and led to this state.", "Occupations of the d shells' natural orbitals, out of 1 for each spin, with U = 1 eV on Cr and 2.4 eV on Ni: Ni, majority 0.99 × 3, 0.78, 0.77 and minority 1.00 × 3, 0.26, 0.25; Cr1, majority 0.91, 0.60, 0.57, 0.40, 0.37 and minority 0.34, 0.33, 0.23, 0.22, 0.18; Cr2, majority 0.89, 0.69, 0.65, 0.38, 0.37 and minority 0.32, 0.31, 0.19, 0.18, 0.16; Cr3, majority 0.91, 0.90, 0.49, 0.38, 0.35 and minority 0.31, 0.30, 0.19, 0.14 × 2.", "The electrons with a U may settle in several states, and this is the lowest that a search found in this cell. The orbitals with a U have less symmetry than the starting structure, and the atoms were free to follow.", "Any gap is under 0.05 eV, as the valence and conduction bands touch or nearly do.", "The crystal comes out as a metal with its U, which suits insulators: a U favours moments, and an order of charges or orbitals that would open a gap can be missed."]}, "run_times": {"relaxation_and_ground_state": ["The learned potential PET-OMat, first guess at the structure, which DFT may not use (34 atoms): 13 s on 4 vCPUs (AMD EPYC).", "r²SCAN+U single point, 83 runs: from 13 s (34 atoms, 4×4×4 k-mesh, light settings) to 5.9 min (68 atoms, 108 k-points, spin-polarised) on 16 vCPUs (AMD EPYC), summing to 75 min.", "r²SCAN+U search for the lowest filling of the orbitals, 3 runs (34 atoms, spin-polarised, light settings): from 71 s to 12 min (both of those: 8 k-points) on 4 vCPUs (AMD EPYC), summing to 16 min.", "r²SCAN+U relaxation, 12 runs (spin-polarised): from 32 s (34 atoms, 100 k-points, 2 steps) to 11 min (68 atoms, 60 k-points, 11 steps) on 16 vCPUs (AMD EPYC), summing to 68 min.", "r²SCAN+U relaxation, with its SCF unconverged, 3 runs (spin-polarised, 3 steps): from 7.6 min (34 atoms, 4×4×4 k-mesh) to 75 min (68 atoms, 60 k-points) on 16 vCPUs (AMD EPYC), summing to 95 min.", "r²SCAN+U relaxation, 6 runs (spin-polarised): from 8.6 min (34 atoms, 4×4×4 k-mesh, 11 steps) to 5.1 h (68 atoms, 60 k-points, 21 steps) on 16 vCPUs (AMD EPYC), summing to 7.0 h.", "r²SCAN+U relaxation (68 atoms, 60 k-points, spin-polarised, 13 steps): 2.7 h on 32 vCPUs (AMD EPYC).", "r²SCAN+U relaxation, unconverged (34 atoms, 48 k-points, spin-polarised, 30 steps): 67 min on 32 vCPUs (AMD EPYC).", "r²SCAN+U single point with band energies, 3 runs (34 atoms, 6×6×6 k-mesh, spin-polarised): from 2.7 min (bands at 60 k-points) to 4.5 min (bands at 262 k-points) on 16 vCPUs (AMD EPYC), summing to 10 min.", "Together these used 302 vCPU-hours."]}}